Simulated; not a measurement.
{"formula": "Cr3PtN", "space_group": "P-4m2", "property": "magnetic ground state among collinear orders", "method": {"name": "r²SCAN", "program": "dft", "known_error": "On metals of V to Ni other than oxides and halides in our tests, it told rightly whether a magnet has a net moment or is an antiferromagnet in 82 of 96, made strong magnets' net moments 14% too large on average, and gave moments to 13 of 22 that have no magnetic order. Its competing phases and elements may have used one too. Put on one zero, their energies agreed within 0.13 meV per atom in nine of ten, but about one magnetic run in fifty ended in another state."}, "notes": ["The moments are spins alone, and a site's is that within a sphere whose radius is about 0.4 of its atom's shortest bond.", "A label such as Cr2 counts that element's sites, in the structure's order.", "The values with spin–orbit coupling rest on a further run, with no atom moved and the spins started along c. All the others leave it out.", "r²SCAN can give a metal moments that are too large, or that the real one lacks, and can choose the wrong order.", "r²SCAN puts the magnetic metals Cr, Fe and Co too low in energy beside many of their compounds, so this crystal's energy above the hull may be too high."], "caution": "Some of these results are doubtful; see the notes after them.", "values": {"magnetic_order": "antiferromagnetic", "kind_of_order_is_decided_in_this_method": true, "net_moment_μB_per_formula_unit": 0.0, "site_moments_μB": {"Cr2": [2.35, -2.35], "Cr1": [2.47, -2.47]}, "with_spin_orbit": {"sizes_of_spin_moments_μB": {"Cr": {"from": 2.33, "to": 2.46}}}, "without_it_on_the_same_k_points": {"sizes_of_spin_moments_μB": {"Cr": {"from": 2.35, "to": 2.48}}}, "list_of_orders": [{"order": "the ground state's order (spins opposed in 2/3 of the Cr–Cr pairs at 2.76 Å and 1/3 of the bridged Cr–Cr pairs at 3.91 Å)", "energy_meV_per_magnetic_atom": -325}, {"order": "spins opposed in 2/3 of the Cr–Cr pairs at 2.76 Å and none of the bridged Cr–Cr pairs at 3.91 Å", "energy_meV_per_magnetic_atom": -317}, {"order": "spins opposed in half of the Cr–Cr pairs at 2.76 Å and all of the bridged Cr–Cr pairs at 3.91 Å", "energy_meV_per_magnetic_atom": -305}, {"order": "parallel spins (1.9 μB on Cr)", "energy_meV_per_magnetic_atom": 0}]}, "structure": {"cell": {"a": 3.926, "c": 4.015}, "sites": [["Cr", "1a", 0, 0, 0], ["Cr", "2g", 0, 0.5, 0.473], ["Pt", "1b", 0.5, 0.5, 0], ["N", "1d", 0, 0, 0.5]], "relaxed_in": "r²SCAN", "starting_structure": "a calculated one from the Materials Project"}, "ground_state": {"method": "r²SCAN", "program": "dft", "energy_above_hull_meV_per_atom": 18}, "notes_on_the_results": {"notes": ["By their coarse meshes of k-points, the list's energies can be several meV off.", "The crystal's relaxation began in space group Pm-3m with 5 atoms in the primitive cell, and didn't keep that symmetry.", "Spins are opposed in all of the Cr1–Cr2 pairs at 2.73 Å and in all of the Cr2–Cr2 pairs at 2.78 Å. The pairs that N bridges at over 140° are Cr–N–Cr at 3.93 Å (174°), all parallel; and Cr–N–Cr at 4.01 Å (180°), all opposed.", "This is the lowest state found from 12 collinear starts. The list's distances and energies, per Cr, are from rougher runs with fewer k-points, on the structure relaxed from parallel spins. With the two compared states relaxed and with the full k-points, this state lies 366 meV per Cr below parallel spins. The list leaves out further states, from −247 up.", "By our own fit to the orders' energies, the Cr–Cr pairs at 2.76 Å favour opposed spins, yet this order has 1/3 of them parallel. So a non-collinear order, which this search leaves out, may be lower."]}}